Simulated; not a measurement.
{"formula": "Mg16GaAl12", "space_group": "R3m", "property": "Bader charges", "method": {"name": "r²SCAN, with Bader's analysis of the density", "program": "our DFT code", "known_error": "In our tests on over 100 crystals, our DFT code's and VASP's mean charges of an element differed by 0.01 e in the median, and by about 0.3 e at most, in perchlorates, where our DFT code's match a calculation with all the electrons."}, "notes": ["Sites are numbered by element in the order of the structure's list, and are given only where an element's atoms differ by 0.05 e or more.", "A Bader charge is not an oxidation state: in a salt it's usually smaller, and in an alloy it also counts how the atoms share the space.", "Our own script averages the atoms' charges, and gives any maximum of the density on a bond between two like atoms of a non-metal or metalloid to those atoms.", "Electrons between the atoms, as in an electride, count as an atom's unless the density has a maximum there."], "structure": {"cell": {"a": 14.686, "c": 9.132}, "sites": [["Mg", "3a", 0, 0, 0], ["Mg", "9b", 0.0988, 0.9012, 0.4917], ["Mg", "9b", 0.116, 0.884, 0.8851], ["Mg", "9b", 0.2004, 0.7996, 0.1145], ["Mg", "18c", 0.0399, 0.3603, 0.3605], ["Ga", "3a", 0, 0, 0.3131], ["Al", "9b", 0.2085, 0.7915, 0.6053], ["Al", "9b", 0.2706, 0.7294, 0.3702], ["Al", "18c", 0.0009, 0.1846, 0.1815]], "relaxed_in": "r²SCAN", "starting_structure": "a calculated one from the Alexandria database"}, "values": {"mean_charges_e": {"Mg": 1.38, "Ga": -0.92, "Al": -1.77}, "charges_of_unlike_sites_e": {"Mg1": 1.52, "Mg2": 1.42, "Mg3": 1.39, "Mg4": 1.31, "Mg5": 1.37, "Al1": -1.69, "Al2": -1.96, "Al3": -1.71}, "mean_basin_volumes_Å3": {"Mg": 8.2, "Ga": 26.4, "Al": 34.3}}, "ground_state": {"method": "r²SCAN", "program": "our DFT code", "energy_above_hull_meV_per_atom": 20, "magnetic_order": "none"}, "notes_on_the_results": {"notes": ["The remaining notes are on the crystal's structure and ground state.", "Another structure of this formula, one from the Materials Project in space group Cm, lies 7 meV per atom below the crystal."]}, "run_times": {"this_property": ["Our DFT code, r²SCAN single point with Bader charges (29 atoms, 6×6×6 k-mesh): 61 s on 16 vCPUs (Intel Xeon)."]}}